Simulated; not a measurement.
{"formula": "CrNb2Se2S4", "space_group": "Pm", "property": "Bader charges", "method": {"name": "r²SCAN+rVV10, with Bader's analysis of the density", "program": "our DFT code", "known_error": "In our tests on over 100 crystals, our DFT code's and VASP's mean charges of an element differed by 0.01 e in the median, and by about 0.3 e at most, in perchlorates, where our DFT code's match a calculation with all the electrons."}, "notes": ["A Bader charge is not an oxidation state: in a salt it's usually smaller, and in an alloy it also counts how the atoms share the space.", "Our own script averages the atoms' charges, and gives any maximum of the density on a bond between two like atoms of a non-metal or metalloid to those atoms.", "Electrons between the atoms, as in an electride, count as an atom's unless the density has a maximum there.", "The remaining notes are on the crystal's structure and ground state.", "Without a U, r²SCAN+rVV10 can turn an insulating sulfide or selenide with moments into a metal, as r²SCAN did GaV₄S₈ in our tests, though most such metals had no gap in HSE06 either.", "r²SCAN+rVV10 can give a metal moments that are too large, or that the real one lacks, and can choose the wrong order."], "structure": {"cell": {"a": 5.781, "b": 3.339, "c": 18.759, "beta": 95.95}, "sites": [["Cr", "1a", 0, 0, 0], ["Cr", "1b", 0.4964, 0.5, 1], ["Nb", "1a", 0.2133, 0, 0.6637], ["Nb", "1a", 0.7756, 0, 0.3325], ["Nb", "1b", 0.2775, 0.5, 0.3325], ["Nb", "1b", 0.7114, 0.5, 0.6637], ["Se", "1a", 0.3024, 0, 0.9163], ["Se", "1a", 0.3588, 0, 0.0837], ["Se", "1b", 0.8053, 0.5, 0.9167], ["Se", "1b", 0.8614, 0.5, 0.0833], ["S", "1a", 0.0804, 0, 0.2492], ["S", "1a", 0.1363, 0, 0.4159], ["S", "1a", 0.8526, 0, 0.5805], ["S", "1a", 0.9085, 0, 0.7472], ["S", "1b", 0.3522, 0.5, 0.5799], ["S", "1b", 0.4086, 0.5, 0.7477], ["S", "1b", 0.5803, 0.5, 0.2487], ["S", "1b", 0.6366, 0.5, 0.4164]], "relaxed_in": "r²SCAN+rVV10", "starting_structure": "a calculated one from the Alexandria database"}, "values": {"mean_charges_e": {"Cr": 1.15, "Nb": 1.73, "Se": -0.55, "S": -0.88}, "mean_basin_volumes_Å3": {"Cr": 10.2, "Nb": 12.6, "Se": 25.3, "S": 23.5}}, "ground_state": {"method": "r²SCAN+rVV10", "program": "our DFT code", "energy_above_hull_meV_per_atom": 98, "magnetic_order": "antiferromagnetic"}, "notes_on_the_results": {"notes": ["The remaining notes are on the crystal's structure and ground state.", "The crystal's structure is within 0.1 Å of space group R3m.", "The crystal's relaxation began in space group P3m1 with 9 atoms in the primitive cell, and didn't keep that symmetry."]}, "run_times": {"this_property": ["Our DFT code, r²SCAN+rVV10 single point with Bader charges (36 atoms, 120 k-points, spin-polarised): 4.5 min on 16 vCPUs (AMD EPYC)."]}}